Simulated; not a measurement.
{"material": "amorphous La₆₇Hf₂₅Ta₈ oxide", "nominal_atomic_percent": {"Hf": 9.24, "La": 24.77, "O": 63.03, "Ta": 2.96}, "how_its_cells_were_made": "The learned potential PET-MAD-S 1.6 cooled 6 melts of about 101 atoms (starting temperature 3900 to 4500 K) at 86 to 99 K/ps, with its pressure corrected to DFT's, to 45% of their starting temperature, and then to 300 K in a few ps. VASP, in r²SCAN+rVV10 without spin, then relaxed each glass's atoms and volume at 0 K. Springs kept the hot anions from pairing. So fast a quench leaves more disorder than a real glass has, and the composition may really crystallise or unmix.", "cell": "Number 1 of 6. One cell's values scatter about the glass's.", "atoms_in_the_cell": {"Hf": 9, "La": 25, "O": 63, "Ta": 3}, "structure": {"method": "A learned potential's quench, last relaxed in r²SCAN+rVV10 by our DFT code.", "cubic_cell_side_angstrom": 11.457, "positions_angstrom": {"Hf": [[0.93, 2.67, 1.27], [9.96, 4.03, 11.14], [4.7, 5.84, 10.83], [11.38, 10.07, 7.14], [0.79, 0.01, 4.37], [8.91, 7.18, 6.2], [1.79, 1.3, 7.44], [5.84, 6.63, 5.59], [6.68, 7.33, 8.83]], "La": [[9.21, 5.25, 3.3], [4.34, 0.64, 2.04], [3.67, 9.73, 5.35], [0.91, 6.14, 1.34], [9.45, 1.12, 9.19], [10.22, 7.68, 9.56], [0.77, 10.63, 10.75], [4.72, 10.6, 9.62], [1.23, 6.93, 5.06], [3.64, 4.55, 7.13], [6.66, 2.64, 11.19], [6.74, 9.83, 3.54], [4.29, 5.39, 2.58], [2.4, 2.96, 4.27], [3.36, 2.56, 10.23], [5.41, 1.22, 6.71], [2.64, 7.82, 8.78], [3.05, 8.83, 1.52], [9.12, 1.42, 5.44], [10.28, 8.97, 2.98], [7.4, 4.12, 7.88], [7.72, 9.98, 11.34], [7.69, 10.16, 7.15], [11.21, 4.09, 6.79], [9.21, 1.16, 1.89]], "O": [[5.94, 6.45, 0.98], [5.26, 3.15, 8.38], [4.67, 2.84, 3.34], [5.57, 5.94, 7.52], [0.91, 1.63, 2.97], [6.94, 7.97, 6.83], [4.84, 7.58, 9.68], [8.52, 6.38, 8.15], [4.99, 1.0, 11.05], [8.66, 2.86, 3.55], [7.96, 7.68, 10.59], [8.55, 3.23, 9.9], [6.65, 4.71, 3.07], [7.61, 5.76, 5.39], [0.7, 9.11, 8.73], [8.55, 10.32, 2.0], [1.25, 4.0, 11.11], [7.3, 0.81, 8.22], [2.86, 9.62, 10.62], [1.72, 11.03, 6.3], [3.31, 2.24, 6.3], [0.2, 9.44, 5.12], [10.81, 4.53, 9.25], [3.26, 0.76, 8.68], [10.82, 4.12, 1.65], [8.65, 8.45, 4.67], [0.94, 6.69, 10.32], [4.95, 11.31, 4.15], [6.77, 9.38, 9.18], [1.23, 5.92, 7.75], [5.32, 8.13, 4.36], [2.16, 4.08, 2.18], [1.65, 3.21, 8.34], [0.68, 9.0, 1.13], [9.92, 8.59, 7.31], [2.97, 7.8, 6.52], [10.39, 11.43, 3.71], [4.46, 5.29, 5.01], [7.43, 11.39, 5.22], [8.16, 0.78, 11.26], [10.34, 5.9, 5.6], [6.77, 2.78, 5.5], [1.6, 4.66, 5.4], [9.81, 11.27, 7.02], [6.65, 5.51, 10.09], [0.52, 1.8, 5.69], [6.75, 1.68, 2.13], [9.85, 6.04, 11.32], [9.33, 2.86, 7.22], [2.51, 7.09, 3.11], [8.4, 7.12, 1.95], [2.13, 1.29, 0.4], [3.29, 6.63, 0.59], [4.96, 10.43, 7.18], [8.2, 4.36, 0.82], [2.32, 10.67, 3.36], [9.87, 10.01, 10.28], [10.7, 2.02, 0.09], [4.68, 3.98, 0.21], [11.07, 6.76, 3.13], [0.36, 0.37, 8.56], [5.28, 10.06, 1.46], [3.22, 5.2, 9.48]], "Ta": [[7.77, 6.25, 0.43], [1.19, 5.02, 9.47], [6.58, 2.97, 3.6]]}}, "density": {"method": "The volume that VASP's r²SCAN+rVV10 gave after the learned potential's quench.", "known_error": "It was 4% from the measured density (root mean square) in 45 oxide glasses and dense films.", "g_per_cm3": 7.32}, "thermal_conductivity": {"method": "Calculated by the harmonic theory of Allen and Feldman, in r²SCAN+rVV10 without spin, by our plane-wave PAW DFT code. That relaxed the cell's atoms again at its volume, to 0.003 eV/Å, and found its force constants by perturbation theory, at 500 eV and Γ. They were interpolated to 4×4×4 wavevectors, with the long-ranged forces of the Born charges. A mode's diffusivity sums its couplings to the others by the heat flux, and we gave that sum's delta function a Gaussian's standard deviation of 0.88 meV, which is four spacings of the lower half of the modes. The modes have Bose–Einstein statistics, and the structure is frozen at every temperature. Anharmonicity, the long free paths of sound waves, any electrons' heat and a film's interfaces are left out.", "known_error": "It usually reads low, and it failed its check on films. For about 55 bulk oxide glasses at room temperature, it gave a median 0.8 of the measured value, and 0.65 to 1.1 for eight in ten. About a quarter of those were measured as diffusivities, which we multiplied by our own heat capacities. For 19 oxide and nitride films the median was 0.8 too, but that range was 0.5 to 1.6, and it predicted the changes between one laboratory's films no better than assuming none. In–Zn and In–Ga–Zn oxides read 0.45 to 0.75, and no oxide of Hf or Zr could be checked. Other temperatures are nearly unchecked, and the cold values can be much lower still, as Si₃N₄'s was at 100 K.", "at_300_k_w_per_m_k": 0.773, "along_x_y_and_z_at_300_k_w_per_m_k": [0.811, 0.764, 0.743], "by_temperature_w_per_m_k": {"100 K": 0.425, "150 K": 0.566, "200 K": 0.663, "250 K": 0.728, "300 K": 0.773, "400 K": 0.825, "500 K": 0.853, "600 K": 0.87}}, "dielectric_response": {"method": "Perturbation theory in r²SCAN+rVV10 by our DFT code, on a shifted 2×2×2 mesh, with the ions' part from the harmonic modes at Γ. One soft mode can dominate that part in a cell.", "known_error": "These weren't themselves checked against measurements. In 356 oxide cells both constants were a median 2% above those of a method in VASP, whose static constant erred by about 25% against measured oxides. That one was 1.6 to 1.8 times too high for five of nine films with much La or Zr, and only 0.4 to 0.6 of the four highest measured constants, those of Nb₂O₅, SrTa₂O₆, LaLuO₃ and a bismuth borate.", "electronic_dielectric_constant": 4.37, "static_dielectric_constant": 25.3, "mean_born_charges_e": {"Hf": 4.77, "La": 4.17, "O": -2.6, "Ta": 5.52}}, "run_times": ["r²SCAN+rVV10 relaxation, perturbation theory with a field and Allen–Feldman sums in our DFT code (100 atoms): 837 s on 16 vCPUs (AMD EPYC)."]}